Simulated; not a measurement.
{"formula": "LiUO2(AsO4)", "space_group": "P-1", "property": "refractive index and optical absorption", "method": {"name": "r²SCAN by independent particles, moved to HSE06's gap, without excitons, local fields, phonons or spin–orbit coupling", "program": "dft", "known_error": "In our tests on 54 crystals with direct gaps over 1.2 eV, it missed the refractive index measured below the gap by 3% on average, while Abbe numbers were about a quarter too high, and absorption near the edge was often only half the measured."}, "notes": ["The onsets share the error of HSE06's gap.", "Coordinates of k are in the reciprocal axes of the conventional cell.", "The remaining notes are on the crystal's structure and ground state.", "Where empty 5f levels set the gap, that in r²SCAN can be far narrower than a hybrid functional's, and we haven't tested it against measurement.", "With spin–orbit coupling a gap in r²SCAN is usually too narrow, so it needn't be nearer the real one than the gap without."], "caution": "Some of these results are doubtful; see the notes after them.", "values": {"refractive_index_at_long_wavelengths": 1.77, "electronic_permittivity": 3.12, "refractive_index_at_589_nm": 1.79, "refractive_index_at_589_nm_by_polarisation": {"at 45° from a": 1.77, "at 36° from b": 1.79, "at 46° from c": 1.82}, "birefringence_at_long_wavelengths": 0.048, "birefringence_at_589_nm": 0.045, "abbe_number": 40, "onset_of_direct_absorption_at_1_per_μm_eV": 4.82, "onset_above_band_gap_eV": 0.23, "onset_of_direct_absorption_at_10_per_μm_eV": 5.23, "direct_absorption_at_589_nm_per_μm": 0, "efficiency_of_an_ideal_solar_cell_0.5_μm_thick_by_direct_absorption_percent": 0.0}, "structure": {"cell": {"a": 5.044, "b": 5.338, "c": 10.11, "alpha": 89.42, "beta": 97.24, "gamma": 104.84}, "sites": [["Li", "2i", 0.0464, 0.4383, 0.7708], ["U", "1a", 0, 0, 0], ["U", "1h", 0.5, 0.5, 0.5], ["As", "2i", 0.4141, 0.0161, 0.7418], ["O", "2i", 0.1803, 0.4964, 0.3972], ["O", "2i", 0.189, 0.8284, 0.8364], ["O", "2i", 0.2302, 0.308, 0.9747], ["O", "2i", 0.2755, 0.8594, 0.1661], ["O", "2i", 0.286, 0.257, 0.6729], ["O", "2i", 0.4587, 0.8285, 0.6195]], "relaxed_in": "r²SCAN", "starting_structure": "a calculated one from the Materials Project"}, "ground_state": {"method": "r²SCAN", "program": "dft", "energy_above_hull_meV_per_atom": 0, "magnetic_order": "none"}, "notes_on_the_results": {"notes": ["Every transition is moved up by 1.94 eV, which makes the least direct gap 4.60 eV, as in HSE06. That is also its band gap, to within 0.02 eV.", "The transition across r²SCAN's least direct gap, at the zone-boundary point k = (0.5, −0.5, 0), is forbidden or nearly so: its Kane energy 2|p|²/m is under 0.01 eV. No transition at that point up to 3.0 eV higher has a mean Kane energy of 1 eV.", "Some polarisation reaches 1 per μm at 4.69 eV, and at 5.02 eV all of them do, a spread of 0.33 eV. The first polarisation lies at 26° from a and the last at 46° from a, 49° apart. In between, the strongest absorption falls back to 1.4 per μm, at 4.96 eV.", "Up to 12 eV, the mean ε₂, smoothed, has peaks of 1.7 at 5.9 eV, 2.1 at 8.4 eV and 3.7 at 9.7 eV.", "With an empty 5f shell, the real absorption can begin far under HSE06's gap. UO₃'s begins about 1 eV under it (Wei et al., Chem. Sci. 16, 6744, 2025), and uranyl salts absorb from 2.5 eV (Skrodzki et al., Sci. Rep. 8, 11629, 2018), though our HSE06 gives UO₂F₂ a gap of 5.0 eV. If p, d or f levels of uranium form a band edge, spin–orbit coupling mixes them, which can brighten a weak or forbidden transition, though not one that parity forbids, and can shrink the spread between polarisations. r²SCAN misplaces the f levels of uranium, so the transitions from or to them are unreliable.", "Spin–orbit coupling, which is left out, narrows the least direct gap by 0.24 eV, and may move the onsets by as much.", "A uranyl group also absorbs light from about 2.5 eV (Skrodzki et al., 2018, Sci. Rep. 8, 11629), by an excitation within the group, which a band gap leaves out."]}, "run_times": {"this_property": ["HSE06 single point with band energies (18 atoms, 40 k-points, bands at 4 k-points): 3.0 min on 16 vCPUs (AMD EPYC).", "r²SCAN single point with independent-particle optics, 2 runs (18 atoms, 72 k-points): 14 s (1 k-point for the optics, 53 empty bands) and 3.0 min (80 empty bands) on 16 vCPUs (AMD EPYC).", "Together these used 99 vCPU-minutes."]}}